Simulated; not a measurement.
{"formula": "Zr", "space_group": "P6_3/mmc", "property": "dilute substitutional solute", "of": {"solute": "Mn"}, "method": {"name": "r²SCAN supercell, relaxed in a fixed cell and corrected for its strain", "program": "dft", "known_error": "In pure non-magnetic metals, plain r²SCAN missed 22 measured heats of solution by 0.13 eV on average and up to 0.5, 32 changes of volume by 0.6 Å³ and up to 3.8, with transition metals' the worst, and 18 bindings with a vacancy by 0.07 eV and up to 0.2, and all three heats at saturation were 0.3 to 0.7 eV too high."}, "notes": ["One atom of Mn took the place of one of Zr in a supercell of 48 atoms that repeats every 10.3 Å, and the atoms were relaxed in the fixed cell.", "No site between the atoms was calculated. Each relaxation kept its starting symmetry, so a lower form with less would have been missed. Zero-point motion and the entropy of vibrations are left out."], "caution": "Some of these results are doubtful; see the notes after them.", "values": {"replaces": "Zr", "heat_of_solution_from_its_element_eV": 0.21, "heat_of_solution_at_saturation_eV": 0.47, "change_of_volume_Å3_per_solute_atom": -7.9, "solute_moment_μB": 4.2}, "structure": {"cell": {"a": 3.246, "c": 5.153}, "sites": [["Zr", "2c", "1/3", "2/3", 0.25]], "relaxed_in": "r²SCAN", "starting_structure": "a measured one from the Crystallography Open Database"}, "ground_state": {"method": "r²SCAN", "program": "dft", "energy_above_hull_meV_per_atom": 12, "magnetic_order": "none"}, "notes_on_the_results": {"notes": ["Its heat of solution is 0.21 eV, counted from antiferromagnetic δ-Mn (space group Im-3m, lower in r²SCAN than its usual form). At saturation the heat is 0.47 eV, with a chemical potential, counted from the element at 0 K, of −0.26 eV for Mn, in equilibrium with solid ZrMn₂ from the Materials Project. The higher that is, the less dissolves.", "Relaxing moves the nearest atoms: 12 Zr by 0.05 Å inwards on average. By the cell's stress and the host's bulk modulus, each atom of Mn would shrink the crystal by 7.9 Å³, or 33% of a mean atom's volume. For the fixed cell's strain, 0.01 eV has been taken off its energy there. The Mn has a moment of 4.19 μB. A real solute's may fluctuate or be screened, which this calculation can't show, and its size and heat depend on it. The cell has a net moment of 4.34 μB, along the solute's.", "The remaining notes are on the crystal's structure and ground state.", "r²SCAN puts another form of this element lower, and its energy above the hull is measured from that."]}, "run_times": {"this_property": ["Choice of a supercell: 3 s on 16 vCPUs (AMD EPYC).", "r²SCAN single point, 3 runs (2 atoms, 3,600 k-points): 5 to 8 s each on 4 vCPUs (AMD EPYC), summing to 20 s.", "r²SCAN single point, 2 runs (48 atoms, spin-polarised): 65 s (3×3×3 k-mesh) and 3.3 min (150 k-points) on 16 vCPUs (AMD EPYC).", "r²SCAN relaxation in a fixed cell, 3 runs (48 atoms, 3×3×3 k-mesh): from 51 s (4 steps) to 2.0 min (spin-polarised, 5 steps) on 16 vCPUs (AMD EPYC), summing to 4.1 min.", "Together these used 2.3 vCPU-hours.", "Its runs, timed or not, include those on the perfect crystal, but not any shared ones behind its elements' energies and its competing phases."]}}